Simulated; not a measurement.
{"formula": "BaWO4", "space_group": "I4_1/a", "property": "relaxed structure and ground state", "method": {"name": "r²SCAN", "program": "ABINIT 10.8.3", "in_general": "The crystal is relaxed with density functional theory in ABINIT, a plane-wave PAW code, using r²SCAN, a meta-GGA functional, with spin. DFT starts from a learned potential's guess (PET-MAD or PET-OMat) where that lies near the starting structure, and from the starting structure too where the guess goes far. A few collinear magnetic orders are tried wherever a moment survives, and the relaxation keeps the starting symmetry unless such an order lowers it. All this is at 0 K, for perfectly ordered crystals, without zero-point energy, spin–orbit coupling, a Hubbard U or long-range dispersion forces. ABINIT's PAW files are the JTH set, which was made with PBE.", "caveats": ["With this program's PAW files, the formation energies of some oxides, nitrides and fluorides lay 0.04 to 0.07 eV per atom from another program's in tests."]}, "structure": {"origin_choice": 2, "cell": {"a": 5.662, "c": 12.741}, "sites": [["Ba", "4a", 0, 0.25, 0.125], ["W", "4b", 0, 0.25, 0.625], ["O", "16f", 0.1242, 0.0196, 0.7033]], "relaxed_in": "r²SCAN", "starting_structure": "a calculated one from the Materials Project", "before_relaxation": {"space_group": "I4_1/a", "origin_choice": 2, "cell": {"a": 5.667, "c": 12.739}, "sites": [["Ba", "4a", 0, 0.25, 0.125], ["W", "4b", 0, 0.25, 0.625], ["O", "16f", 0.1255, 0.0193, 0.7036]]}}, "values": {"volume_Å3_per_atom": 17.02, "density_g_per_cm3": 6.26, "formation_energy_eV_per_atom": -2.84, "band_gap_eV": 5.22, "least_direct_gap_eV": 5.25, "magnetic_order": "none"}, "notes_on_the_results": {"notes": ["Relaxed BaWO₄: space group I4_1/a, 12 atoms in the primitive cell, 17.02 Å³ per atom, 6.26 g/cm³", "Neighbours: Ba has 8 O (4 at 2.76 and 4 at 2.80 Å) [BaO₈ triangular dodecahedron]. W has 4 O at 1.79 Å [WO₄ tetrahedron]. O has 1 W at 1.79 Å and 2 Ba at 2.76 and 2.80 Å.", "Formation energy: −2.840 eV per atom, from bcc Ba (space group Im-3m), bcc W (space group Im-3m) and O₂ molecules.", "Magnetism: no moments survive from a start with parallel spins.", "Band gap (r²SCAN): 5.22 eV, indirect, from Γ to the zone-boundary point k = (0, 0, 1). The least direct gap is 5.25 eV, at Γ. Here k is in the reciprocal axes of the conventional cell."]}, "run_times": {"this_calculation": ["ABINIT, r²SCAN single point, 2 runs (12 atoms): 1.7 min (32 k-points, spin-polarised, light settings) and 2.9 min (128 k-points) on 16 vCPUs (Intel Xeon).", "The learned potential PET-OMat, finite-difference Hessian to precondition DFT's relaxation (12 atoms): 11 s on 4 vCPUs (AMD EPYC).", "ABINIT, r²SCAN relaxation (12 atoms, 32 k-points, 5 steps): 7.3 min on 16 vCPUs (Intel Xeon).", "ABINIT, r²SCAN single point with band energies (12 atoms, 4×4×4 k-mesh, bands at 50 k-points): 2.4 min on 16 vCPUs (Intel Xeon).", "Together these used 3.8 vCPU-hours."]}}